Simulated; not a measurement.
{"formula": "LaZnAl", "space_group": "Pnma", "property": "electric field gradients and quadrupole couplings", "method": {"name": "r²SCAN", "program": "dft", "known_error": "In our tests on 74 crystals, 83 quadrupole couplings of various elements lay typically 10% from the measured ones, and within 25% four times in five, though small ones can be far off."}, "notes": ["The gradients are for atoms at rest. Vzz is the tensor's principal value of largest size. A coupling is the size of eQVzz/h, for the isotope's tabulated quadrupole moment Q (Stone, IAEA, INDC(NDS)-0833, 2021)."], "caution": "Some of these results are doubtful; see the notes after them.", "structure": {"cell": {"a": 7.789, "b": 4.678, "c": 7.568}, "sites": [["La", "4c", 0.0092, 0.25, 0.2048], ["Zn", "4c", 0.3157, 0.25, 0.9176], ["Al", "4c", 0.1886, 0.25, 0.5936]], "relaxed_in": "r²SCAN", "starting_structure": "a calculated one from the Open Quantum Materials Database"}, "values": {"sites": {"La": {"Vzz_1e21_V_per_m2": 11.7, "asymmetry": 0.44, "isotope": "139La", "quadrupole_coupling_size_MHz": 58.4, "highest_NQR_line_MHz": 12.3}, "Zn": {"Vzz_1e21_V_per_m2": 2.15, "asymmetry": 0.49, "isotope": "67Zn", "quadrupole_coupling_size_MHz": 6.34, "highest_NQR_line_MHz": 1.82}, "Al": {"Vzz_1e21_V_per_m2": 0.71, "asymmetry": 0.23, "Vzz_axis": "towards a neighbouring Zn", "isotope": "27Al", "quadrupole_coupling_size_MHz": 2.52, "highest_NQR_line_MHz": 0.748}}}, "ground_state": {"method": "r²SCAN", "program": "dft", "energy_above_hull_meV_per_atom": 0, "magnetic_order": "none"}, "notes_on_the_results": {"notes": ["By Löwdin's projections, Al's p orbital along the axis of Vzz holds 0.90 electrons, and the two across it 0.94 each on average. These counts move charge from anions to cations, so they compare only between sites with like neighbours, and to about 0.03 electron. In our tests an imbalance of under 0.2 electron followed the gradient poorly.", "At La and Zn, a coarser mesh of k-points may change the gradient by up to a quarter, or by 0.04 × 10²¹ V/m² where it is small."]}, "run_times": {"this_property": ["r²SCAN single point with electric field gradients, 2 runs (12 atoms): 10 s (320 k-points) and 19 s (686 k-points) on 16 vCPUs (AMD EPYC).", "r²SCAN single point (12 atoms, 320 k-points): 13 s on 16 vCPUs (AMD EPYC).", "Together these used 11 vCPU-minutes."]}}